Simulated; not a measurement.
{"formula": "CsMoH2Br8", "space_group": "P-1", "property": "relaxed structure and formation energy", "method": {"name": "r²SCAN+U+rVV10 (U = 2.7 eV on Mo)", "program": "dft", "known_error": "On oxides and halides with a U in our tests, it missed measured formation enthalpies by 0.03 eV per atom and volumes by 2% on average. Its competing phases and elements may have used any of our builds. Put on one zero, their energies agreed within 0.13 meV per atom in nine of ten, but about one magnetic run in fifty ended in another state."}, "notes": ["The hull is built from a list of measured and predicted phases of these elements, in the same method. Most of those were relaxed by a learned potential and then loosely by DFT, which in a few left the potential's cell as it was.", "The energies of the metals with a U, and of O₂, F₂ and Cl₂, each have a shift that is fitted to measured formation enthalpies.", "A label such as Br1 counts that element's sites, in the structure's order.", "Our list of phases has no other structure of this formula, so none was compared.", "r²SCAN+U+rVV10 can choose the wrong magnetic order, or give one to a crystal that really has none."], "caution": "Some of these results are doubtful; see the notes after them.", "structure": {"cell": {"a": 6.601, "b": 6.48, "c": 9.234, "alpha": 91.67, "beta": 61.31, "gamma": 81.49}, "sites": [["Cs", "1a", 0, 0, 0], ["Mo", "1b", 0, 0, 0.5], ["H", "2i", 0.5383, 0.628, 0.2861], ["Br", "2i", 0.005, 0.316, 0.6561], ["Br", "2i", 0.3083, 0.1068, 0.2364], ["Br", "2i", 0.3175, 0.7889, 0.5457], ["Br", "2i", 0.332, 0.446, 0.8912]], "relaxed_in": "r²SCAN+U+rVV10 (U = 2.7 eV on Mo)", "before_relaxation": {"source": "a calculated one from the Alexandria database", "space_group": "P-1", "cell": {"a": 6.935, "b": 7.046, "c": 9.99, "alpha": 76.91, "beta": 75.01, "gamma": 73.51}, "sites": [["Cs", "1a", 0, 0, 0], ["Mo", "1b", 0, 0, 0.5], ["H", "2i", 0.4671, 0.7379, 0.2656], ["Br", "2i", 0.0671, 0.2375, 0.6251], ["Br", "2i", 0.1028, 0.2195, 0.2697], ["Br", "2i", 0.3687, 0.7995, 0.4839], ["Br", "2i", 0.4623, 0.2968, 0.8821]]}}, "values": {"formation_energy_eV_per_atom": -0.692, "energy_above_hull_meV_per_atom": 66, "band_gap_eV": 0.42, "gap_is_direct": false, "least_direct_gap_eV": 0.49, "density_g_per_cm3": 4.25, "volume_Å3_per_atom": 28.36, "magnetic_order": "ferromagnetic", "kind_of_order_is_decided_in_this_method": false, "net_moment_μB_per_formula_unit": 1.0, "dimensions_of_bonding": 3, "is_polar": false, "nearest_neighbours_Å": {"H–Br": 1.46, "Mo–Br": 2.48, "Cs–Br": 3.74}, "neighbours": {"Cs": "12 Br at 3.74 to 3.94 Å [CsBr₁₂ cuboctahedron]", "Mo": "6 Br (2 at 2.48, 2 at 2.51 and 2 at 2.55 Å) [MoBr₆ octahedron]", "H": "1 Br at 1.46 Å, facing 1 Br at 2.24 Å (Br–H···Br 171°)", "Br1": "1 Mo at 2.48 Å and 1 Cs at 3.82 Å", "Br2": "1 Mo at 2.51 Å and 2 Cs at 3.74 and 3.94 Å", "Br3": "1 H at 2.24 Å (bonded to another atom), 1 Mo at 2.55 Å and 1 Cs at 3.77 Å", "Br4": "1 H at 1.46 Å and 2 Cs at 3.75 Å (Cs–Br–Cs 119°)"}, "lowest_mixture_of_other_formulas": [{"formula": "HBr", "space_group": "Cmc2_1", "share_of_atoms": 0.333, "formation_energy_eV_per_atom": -0.264, "structure_is_from": "the Materials Project"}, {"formula": "CsBr4", "space_group": "P2_1/c", "share_of_atoms": 0.278, "formation_energy_eV_per_atom": -0.894, "structure_is_by_analogy": true}, {"formula": "MoBr3", "space_group": "R-3", "share_of_atoms": 0.259, "formation_energy_eV_per_atom": -0.895, "structure_is_by_analogy": true}, {"formula": "Cs3Mo2Br9", "space_group": "P6_3/mmc", "share_of_atoms": 0.13, "formation_energy_eV_per_atom": -1.465, "structure_is_from": "the Materials Project"}], "energy_above_that_mixture_meV_per_atom": 66}, "notes_on_the_results": {"notes": ["DFT reaches this structure both by itself and after a learned potential has taken the relaxation's first steps. No distortion of lower symmetry was looked for, except any that an order of spins or orbitals brings, so the crystal may be unstable against one.", "The crystal's relaxation moved far from the starting structure.", "The crystal's strongest bonds, judged by their lengths, formed layers before its relaxation, and now form a three-dimensional network. A bond that joins them, Cs–Br, has shortened from 5.28 to 3.75 Å.", "The formation energy is relative to bcc Cs, Mo's fitted energy, H₂ molecules and solid Br₂.", "The magnetic order is undecided, since the lowest states are too close to rank with confidence.", "The gap depends on the order: in r²SCAN+U+rVV10 and on the same k-points, another state, with opposed spins and no net moment, has a gap that is 0.07 eV wider.", "Occupations of the d shells' natural orbitals, out of 1 for each spin, with U = 2.7 eV on Mo: Mo, majority 0.99, 0.53, 0.52, 0.48, 0.45 and minority 0.46, 0.45, 0.25, 0.24, 0.18.", "The electrons with a U may settle in several states, and this is the lowest that a search found in this cell.", "The band gap is indirect, from a point near k = (0.17, −0.36, 0.5) to Γ. Both edges of the gap belong to the majority spin. The least direct gap within one spin lies at Γ. Here k is in the reciprocal axes of the conventional cell.", "The gap in r²SCAN+U+rVV10 may be too narrow, but a U on Mo or W can also open a gap in a crystal that is really a metal."]}, "run_times": {"relaxation_and_ground_state": ["The learned potential PET-MAD, first guess at the structure, which DFT may not use (12 atoms): 12 s on 4 vCPUs (Intel Xeon).", "r²SCAN+U+rVV10 single point, 31 runs (spin-polarised): from 5 s (12 atoms, 48 k-points, light settings) to 50 s (48 atoms, 30 k-points) on 16 vCPUs, summing to 8.1 min.", "r²SCAN+U+rVV10 single point, 7 runs (12 atoms, light settings): from 8 s (45 k-points) to 16 s (18 k-points, spin-polarised) on 4 vCPUs, summing to 87 s.", "r²SCAN+U+rVV10 search for the lowest filling of the orbitals, 3 runs (12 atoms, spin-polarised, light settings): from 28 s (12 k-points) to 8.6 min (8 k-points) on 4 vCPUs (Intel Xeon), summing to 15 min.", "r²SCAN+U+rVV10 relaxation, 4 runs (12 atoms, spin-polarised): from 11 s (32 k-points, 2 steps) to 49 s (60 k-points, 11 steps) on 16 vCPUs (AMD EPYC), summing to 1.7 min.", "r²SCAN+U+rVV10 single point with band energies, 2 runs (12 atoms, 120 k-points, spin-polarised): 31 s (bands at 22 k-points) and 45 s (bands at 203 k-points) on 16 vCPUs.", "Together these used 4.1 vCPU-hours."]}}